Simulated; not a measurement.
{"formula": "InV4Te8", "space_group": "F-43m", "property": "electric field gradients and quadrupole couplings", "method": {"name": "r²SCAN+rVV10", "program": "dft", "known_error": "In our tests on 74 crystals, none a known magnet or with a U, 83 quadrupole couplings lay typically 10% from the measured ones, but small ones can be far off, and in four salts with nearly degenerate d orbitals Fe's Mössbauer splittings were mostly 1.6 to 3 times too large."}, "notes": ["The gradients are for atoms at rest. Vzz is the tensor's principal value of largest size. A coupling is the size of eQVzz/h, for the isotope's tabulated quadrupole moment Q (Stone, IAEA, INDC(NDS)-0833, 2021). A site's number counts its element's sites in the structure's order.", "Spin–orbit coupling is left out, which can move the gradients at and beside In and Te. In our tests it moved some heavy elements' by next to nothing, and Bi's in Bi₂Se₃ by over half.", "The remaining notes are on the crystal's structure and ground state.", "r²SCAN+rVV10 can give a metal moments that are too large, or that the real one lacks, and can choose the wrong order."], "caution": "Some of these results are doubtful; see the notes after them.", "values": {"sites": {"In": {"Vzz_1e21_V_per_m2": 1.11, "asymmetry": 0.0, "isotope": "115In", "quadrupole_coupling_size_MHz": 20.8, "highest_NQR_line_MHz": 3.47}, "V": {"Vzz_1e21_V_per_m2": 3.79, "asymmetry": 0.14, "isotope": "51V", "quadrupole_coupling_size_MHz": 4.77, "highest_NQR_line_MHz": 1.02}, "Te1": {"Vzz_1e21_V_per_m2": 20.7, "asymmetry": 0.0}, "Te2": {"Vzz_1e21_V_per_m2": -15.2, "asymmetry": 0.0}}}, "structure": {"cell": {"a": 11.246}, "sites": [["In", "4a", 0, 0, 0], ["V", "16e", 0.3916, 0.3916, 0.3916], ["Te", "16e", 0.1408, 0.1408, 0.1408], ["Te", "16e", 0.6284, 0.6284, 0.6284]], "relaxed_in": "r²SCAN+rVV10", "starting_structure": "a calculated one from the Alexandria database"}, "ground_state": {"method": "r²SCAN+rVV10", "program": "dft", "energy_above_hull_meV_per_atom": 30, "magnetic_order": "ferromagnetic"}, "notes_on_the_results": {"notes": ["Among the atoms of V, Vzz lies along 4 different directions.", "By Löwdin's projections, V's d orbitals hold 3.81 electrons, and dxy + dx²−y² − (dxz + dyz)/2 − dz² is +0.24, with z along the axis of Vzz. These counts move charge from anions to cations, so they compare only between sites with like neighbours, and to about 0.03 electron. A positive imbalance makes Vzz more positive, but uneven p orbitals, which aren't counted, often outweigh it.", "At In, Te1 and Te2, a coarser mesh of k-points may change the gradient by up to a quarter, or by 0.04 × 10²¹ V/m² where it is small.", "The gradients are those of the magnetic state, whose order, uneven filling of the orbitals or slight distortion can give a site a gradient or an asymmetry that the structure's symmetry forbids. Where it makes a site's atoms differ, the largest is given. Vzz runs from +0.94 to +3.79 at V, from +19.1 to +20.7 at Te1 and from −15.2 to −11.1 at Te2. An NQR line leaves out the hyperfine field of that order, which would split it.", "The remaining notes are on the crystal's structure and ground state.", "A distortion to a lower symmetry strains the crystal by up to 0.8% and shifts atoms by up to 0.06 Å, which is averaged out in the structure that is given.", "The ground state's bands, in r²SCAN+rVV10, touch or overlap only slightly, and that functional can close a real gap.", "Spin–orbit coupling takes the ground state's density of states at the Fermi level from 0.07 to 0.17 per eV per atom."]}, "run_times": {"this_property": ["r²SCAN+rVV10 single point with electric field gradients, 2 runs (13 atoms, spin-polarised): 91 s (7×7×7 k-mesh) and 2.0 min (8×8×8 k-mesh) on 16 vCPUs (Intel Xeon).", "r²SCAN+rVV10 single point (13 atoms, 7×7×7 k-mesh, spin-polarised): 63 s on 16 vCPUs (AMD EPYC).", "Together these used 73 vCPU-minutes."]}}